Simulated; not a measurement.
{"formula": "Sc5CoRh4", "space_group": "P4/mmm", "property": "Bader charges", "method": {"name": "r²SCAN, with Bader's analysis of the density", "program": "our DFT code", "known_error": "In our tests on over 100 crystals, our DFT code's and VASP's mean charges of an element differed by 0.01 e in the median, and by about 0.3 e at most, in perchlorates, where our DFT code's match a calculation with all the electrons."}, "notes": ["Sites are numbered by element in the order of the structure's list, and are given only where an element's atoms differ by 0.05 e or more.", "A Bader charge is not an oxidation state: in a salt it's usually smaller, and in an alloy it also counts how the atoms share the space.", "Our own script averages the atoms' charges, and gives any maximum of the density on a bond between two like atoms of a non-metal or metalloid to those atoms.", "Electrons between the atoms, as in an electride, count as an atom's unless the density has a maximum there.", "The remaining notes are on the crystal's structure and ground state.", "r²SCAN can give a metal moments that are too large, or that the real one lacks, and can choose the wrong order."], "caution": "The crystal's structure or ground state is in some doubt; see the notes after the results.", "structure": {"cell": {"a": 3.202, "c": 15.932}, "sites": [["Sc", "1a", 0, 0, 0], ["Sc", "2g", 0, 0, 0.2022], ["Sc", "2g", 0, 0, 0.404], ["Co", "1d", 0.5, 0.5, 0.5], ["Rh", "2h", 0.5, 0.5, 0.1007], ["Rh", "2h", 0.5, 0.5, 0.3017]], "relaxed_in": "r²SCAN", "starting_structure": "a calculated one from the Alexandria database"}, "values": {"mean_charges_e": {"Sc": 1.54, "Co": -1.39, "Rh": -1.58}, "charges_of_unlike_sites_e": {"Sc1": 1.57, "Sc2": 1.57, "Sc3": 1.5}, "mean_basin_volumes_Å3": {"Sc": 10.2, "Co": 20.2, "Rh": 23.0}}, "ground_state": {"method": "r²SCAN", "program": "our DFT code", "energy_above_hull_meV_per_atom": 0, "magnetic_order": "antiferromagnetic", "kind_of_order_is_decided_in_this_method": false}, "notes_on_the_results": {"notes": ["The remaining notes are on the crystal's structure and ground state.", "The magnetic order is undecided, since the lowest states are too close to rank with confidence."]}, "run_times": {"this_property": ["Our DFT code, r²SCAN single point with Bader charges (20 atoms, 256 k-points, spin-polarised): 53 s on 16 vCPUs (AMD EPYC)."]}}